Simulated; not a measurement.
{"formula": "Y3ScZn2", "space_group": "Pmc2_1", "property": "Bader charges", "method": {"name": "r²SCAN, with Bader's analysis of the density", "program": "our DFT code", "known_error": "In our tests on over 100 crystals, our DFT code's and VASP's mean charges of an element differed by 0.01 e in the median, and by about 0.3 e at most, in perchlorates, where our DFT code's match a calculation with all the electrons."}, "notes": ["Sites are numbered by element in the order of the structure's list, and are given only where an element's atoms differ by 0.05 e or more.", "A Bader charge is not an oxidation state: in a salt it's usually smaller, and in an alloy it also counts how the atoms share the space.", "Our own script averages the atoms' charges, and gives any maximum of the density on a bond between two like atoms of a non-metal or metalloid to those atoms.", "Electrons between the atoms, as in an electride, count as an atom's unless the density has a maximum there."], "structure": {"cell": {"a": 5.01, "b": 8.972, "c": 6.528}, "sites": [["Y", "2a", 0, 0.0548, 0], ["Y", "2a", 0, 0.3395, 0.3344], ["Y", "2b", 0.5, 0.1821, 0.6793], ["Sc", "2b", 0.5, 0.4426, 0.0265], ["Zn", "2a", 0, 0.3457, 0.7937], ["Zn", "2b", 0.5, 0.1556, 0.229]], "relaxed_in": "r²SCAN", "starting_structure": "a calculated one from the Alexandria database"}, "values": {"mean_charges_e": {"Y": 1.25, "Sc": 1.1, "Zn": -2.42}, "charges_of_unlike_sites_e": {"Y1": 1.17, "Y2": 1.3, "Y3": 1.27, "Zn1": -2.45, "Zn2": -2.4}, "mean_basin_volumes_Å3": {"Y": 19.7, "Sc": 16.6, "Zn": 35.6}}, "ground_state": {"method": "r²SCAN", "program": "our DFT code", "energy_above_hull_meV_per_atom": 14, "magnetic_order": "none"}, "run_times": {"this_property": ["Our DFT code, r²SCAN single point with Bader charges (12 atoms, 320 k-points): 23 s on 16 vCPUs (AMD EPYC)."]}}